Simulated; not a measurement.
{"formula": "MgAl2Te4", "space_group": "R-3m", "property": "spin–orbit splittings at the band edges", "method": {"name": "r²SCAN with spin–orbit coupling", "program": "dft", "known_error": "In our tests on 11 semiconductors with no atom heavier than tellurium, r²SCAN's split-off energies were typically 5% under the measured ones (in Carrier and Wei, arXiv:cond-mat/0403409), while its gaps are usually too narrow, and its spin splittings have had only one test against measurement (Sakano et al., arXiv:1205.3005)."}, "notes": ["The bands, and so the gap, were made self-consistent with spin–orbit coupling, with no atom moved.", "The crystal has an inversion, which with time reversal keeps every level twofold, so no band's spins are split.", "Coordinates of k are in the reciprocal axes of the conventional cell.", "The remaining notes are on the crystal's structure and ground state.", "Without spin–orbit coupling, a narrow gap in r²SCAN+rVV10 of a compound of Sb, Te, Hg or Tl can be too wide as well as too narrow.", "With spin–orbit coupling a gap in r²SCAN+rVV10 is usually too narrow, so it needn't be nearer the real one than the gap without."], "caution": "The crystal's structure or ground state is in some doubt; see the notes after the results.", "structure": {"cell": {"a": 4.218, "c": 42.175}, "sites": [["Mg", "3a", 0, 0, 0], ["Al", "6c", 0, 0, 0.237], ["Te", "6c", 0, 0, 0.1243], ["Te", "6c", 0, 0, 0.2966]], "relaxed_in": "r²SCAN+rVV10", "starting_structure": "a calculated one from the Alexandria database"}, "values": {"r²SCAN_gap_without_the_coupling_eV": 1.13, "r²SCAN_gap_with_the_coupling_eV": 0.87, "valence_top_at": "Γ", "conduction_bottom_at": "near k = (0.44, 0, 0.86)", "valence_spin_splitting_meV": 0, "valence_spin_splitting_coefficient_α_eV_Å": 0, "conduction_spin_splitting_meV": 0, "conduction_spin_splitting_coefficient_α_eV_Å": 0}, "ground_state": {"method": "r²SCAN+rVV10", "program": "dft", "energy_above_hull_meV_per_atom": 32, "magnetic_order": "none"}, "notes_on_the_results": {"notes": ["Without the coupling, neither edge is a threefold level that lies clear of the other bands, so no split-off energy is given.", "The remaining notes are on the crystal's structure and ground state.", "The crystal lies 32 meV per atom above another structure of this formula, one built by analogy with a form of ZnAl₂Te₄, in space group I-4."]}, "run_times": {"this_property": ["r²SCAN single point, 2 runs (7 atoms): 3 s (49 k-points) and 6 s (196 k-points) on 4 vCPUs (AMD EPYC).", "r²SCAN single point with band energies, 3 runs (7 atoms, 49 k-points): from 5 s (bands at 26 k-points) to 8 s (bands at 42 k-points) on 4 vCPUs (AMD EPYC), summing to 18 s.", "r²SCAN+SOC single point with band energies (7 atoms, 49 k-points, with a search for the band edges over many further k-points): 8 s on 16 vCPUs (Intel Xeon).", "Together these used 3.9 vCPU-minutes."]}}